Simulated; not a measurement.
{"formula": "Pr4N2Se3", "space_group": "C2/c", "property": "elastic stiffness", "method": {"name": "r²SCAN, from the stresses under strains of about 1% with the atoms relaxed, at 0 K", "program": "our DFT code", "known_error": "In our tests of r²SCAN on semiconductors and insulators without moments, the bulk modulus was typically 6% from the measured one (167 crystals), and the shear modulus 4%, mostly too high (57)."}, "notes": ["The constants are the independent ones, in Voigt's notation, with x along a and y in the plane of a and b.", "The first three moduli are a polycrystal's, as Hill's means of Reuss's and Voigt's bounds, and they give the sound speeds and the Debye temperature. The hydrostatic bulk modulus is a single crystal's, in the limit of zero pressure. The minimum conductivity is Cahill's estimate of what vibrations alone would carry in the same solid fully disordered, at high temperature, and isn't the crystal's.", "An elastically stable crystal can still have unstable vibrations.", "With 4f held in the core, any softening from those electrons' order or their response to a strain is left out. In our tests on 19 such crystals of trivalent lanthanides, eight of them elements, the bulk modulus was typically 4% from the measured one.", "The remaining notes are on the crystal's structure and ground state.", "Pr is calculated as trivalent, with its 4f electrons held in the core, so their moment and levels are left out. Its PAW file is pslibrary's, regenerated with an added f projector that was set by agreement with VASP.", "The gap in r²SCAN is typically 20 to 30% too narrow, by our tests."], "structure": {"cell": {"a": 13.255, "b": 10.307, "c": 6.539, "beta": 89.8}, "sites": [["Pr", "8f", 0.126, 0.1833, 0.0297], ["Pr", "8f", 0.1647, 0.4204, 0.5717], ["N", "8f", 0.2056, 0.3761, 0.9149], ["Se", "4e", 0, 0.4034, 0.25], ["Se", "8f", 0.1157, 0.1313, 0.5348]], "relaxed_in": "r²SCAN", "starting_structure": "a measured one from the Crystallography Open Database"}, "values": {"bulk_modulus_GPa": 68.7, "shear_modulus_GPa": 33.7, "young_modulus_GPa": 86.8, "poisson_ratio": 0.29, "elastically_stable": true, "elastic_constants_GPa": {"C11": 123, "C12": 43.3, "C13": 46.6, "C22": 136, "C23": 49.5, "C33": 92.9, "C44": 31.6, "C55": 39.2, "C66": 34.2, "C15": -3.5, "C25": 12.2, "C35": 10.8, "C46": 9.4}, "density_g_per_cm3": 6.16, "hydrostatic_bulk_modulus_GPa": 67.3, "bulk_modulus_bounds_GPa": [67.3, 70.0], "shear_modulus_bounds_GPa": [32.2, 35.1], "universal_anisotropy_index": 0.5, "bulk_over_shear_modulus": 2.04, "young_moduli_along_x_y_z_GPa": [93.4, 104, 64.2], "linear_compressibilities_along_x_y_z_per_TPa": [4.08, 3.74, 7.04], "longitudinal_sound_speed_km_per_s": 4.29, "transverse_sound_speed_km_per_s": 2.34, "mean_sound_speed_km_per_s": 2.61, "debye_temperature_K": 266, "minimum_lattice_thermal_conductivity_W_per_m_K": 0.59}, "ground_state": {"method": "r²SCAN", "program": "our DFT code", "energy_above_hull_meV_per_atom": 0, "magnetic_order_without_4f_moments": "none"}, "run_times": {"this_property": ["Our DFT code, r²SCAN relaxation in a fixed cell for the elastic constants, 9 runs (18 atoms, 48 k-points): from 18 s (3 steps) to 34 s (4 steps) on 16 vCPUs (AMD EPYC), summing to 4.2 min."]}}